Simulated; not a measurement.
{"formula": "Cd2BrCl3", "space_group": "Pm", "property": "relaxed structure and formation energy", "method": {"name": "r²SCAN+rVV10", "program": "dft", "known_error": "On layered crystals in our tests, it missed measured formation enthalpies by 0.08 eV per atom and volumes by 1.9% on average. Its competing phases and elements may have used any of our builds. Put on one zero, their energies agreed within 0.13 meV per atom in nine of ten, but about one magnetic run in fifty ended in another state."}, "notes": ["A learned potential took the relaxation's first steps, and DFT finished it. No distortion of lower symmetry was looked for, except any that an order of spins or orbitals brings, so the crystal may be unstable against one.", "The hull is built from a list of measured and predicted phases of these elements, in the same method. Most of those were relaxed by a learned potential and then loosely by DFT, which in a few left the potential's cell as it was.", "A label such as Cd1 counts that element's sites, in the structure's order.", "The formation energy is relative to hcp Cd, solid Br₂ and Cl₂ molecules.", "The gap of a halide in r²SCAN+rVV10 is typically 25 to 35% too narrow, by our tests."], "structure": {"cell": {"a": 6.372, "b": 3.873, "c": 6.694, "beta": 110.38}, "sites": [["Cd", "1a", 0, 0, 0], ["Cd", "1b", 0.0025, 0.5, 0.5037], ["Br", "1a", 0.7337, 0, 0.2466], ["Cl", "1a", 0.2407, 0, 0.7476], ["Cl", "1b", 0.2383, 0.5, 0.2473], ["Cl", "1b", 0.7617, 0.5, 0.7557]], "relaxed_in": "r²SCAN+rVV10", "before_relaxation": {"source": "a calculated one from the Open Quantum Materials Database", "space_group": "Pm", "cell": {"a": 6.683, "b": 3.884, "c": 6.833, "beta": 113.68}, "sites": [["Cd", "1a", 0, 0, 0], ["Cd", "1b", 0.0061, 0.5, 0.5043], ["Br", "1a", 0.7409, 0, 0.2343], ["Cl", "1a", 0.2371, 0, 0.7604], ["Cl", "1b", 0.2358, 0.5, 0.2592], ["Cl", "1b", 0.7688, 0.5, 0.743]]}}, "values": {"formation_energy_eV_per_atom": -1.331, "energy_above_hull_meV_per_atom": 3, "cohesive_energy_eV_per_atom": 2.68, "band_gap_eV": 3.69, "gap_is_direct": true, "least_direct_gap_eV": 3.69, "density_g_per_cm3": 4.41, "volume_Å3_per_atom": 25.81, "magnetic_order": "none", "dimensions_of_bonding": 2, "is_polar": true, "nearest_neighbours_Å": {"Cd–Cl": 2.64, "Cd–Br": 2.75}, "neighbours": {"Cd1": "5 Cl at 2.65 Å and 1 Br at 2.75 Å [CdCl₅Br octahedron, angles 86 to 94°]", "Cd2": "4 Cl (3 at 2.64 and 1 at 2.65 Å) and 2 Br at 2.76 Å [CdCl₄Br₂ octahedron, angles 87 to 94°]", "Br": "3 Cd (1 at 2.75 and 2 at 2.76 Å)", "Cl1": "3 Cd (2 at 2.64 and 1 at 2.65 Å)", "Cl2": "3 Cd (1 at 2.64 and 2 at 2.65 Å)", "Cl3": "3 Cd at 2.65 Å"}, "shortest_distances_of_other_pairs_Å": {"Cd–Cd": 3.85}, "lowest_mixture_of_other_formulas": [{"formula": "CdCl2", "space_group": "R-3m", "share_of_atoms": 0.75, "formation_energy_eV_per_atom": -1.429, "structure_is_from": "the Materials Project"}, {"formula": "CdBr2", "space_group": "P6_3mc", "share_of_atoms": 0.25, "formation_energy_eV_per_atom": -1.048, "structure_is_from": "the Materials Project"}], "energy_above_that_mixture_meV_per_atom": 3}, "notes_on_the_results": {"notes": ["Through its 1 Br and 5 Cl, Cd1 shares edges with 6 Cd. Through its 2 Br and 4 Cl, Cd2 shares edges with 6 Cd.", "The strongest bonds, judged by their lengths, form layers, and the shortest contact between those is Br–Cl at 3.70 Å.", "Another structure of this formula, one from Alexandria in space group C2/m, is level with the crystal, and has nearly the same volume.", "No moments survive from a start with parallel spins.", "The band gap is direct, at Γ."]}, "run_times": {"relaxation_and_ground_state": ["The learned potential PET-MAD, first guess at the structure, which DFT may not use (6 atoms): 19 s on 4 vCPUs (AMD EPYC).", "r²SCAN+rVV10 single point (6 atoms, 54 k-points, spin-polarised): 9 s on 4 vCPUs (Intel Xeon).", "r²SCAN+rVV10 relaxation (6 atoms, 54 k-points, 6 steps): 19 s on 4 vCPUs (Intel Xeon).", "r²SCAN+rVV10 relaxation (6 atoms, 240 k-points, 4 steps): 8 s on 16 vCPUs (AMD EPYC).", "r²SCAN+rVV10 single point with band energies, 2 runs (6 atoms, 54 k-points): 8 s (bands at 5 k-points) and 20 s (bands at 136 k-points) on 4 vCPUs (Intel Xeon).", "Together these used 7.1 vCPU-minutes."]}}